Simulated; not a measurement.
{"formula": "Ti4Pd2In5", "space_group": "P2/m", "property": "relaxed structure and formation energy", "method": {"name": "r²SCAN", "program": "dft", "known_error": "On alloys and other crystals with few anions or none in our tests, it missed measured formation enthalpies by 0.05 eV per atom and volumes by 1.5% on average. Its competing phases and elements may have used any of our builds. Put on one zero, their energies agreed within 0.13 meV per atom in nine of ten, but about one magnetic run in fifty ended in another state."}, "notes": ["A learned potential took the relaxation's first steps, and DFT finished it. No distortion of lower symmetry was looked for, except any that an order of spins or orbitals brings, so the crystal may be unstable against one.", "The hull is built from a list of measured and predicted phases of these elements, in the same method. Most of those were relaxed by a learned potential and then loosely by DFT, which in a few left the potential's cell as it was.", "In our tests the cohesive energies of 22 transition metals missed by 0.4 eV per atom on average, and a compound carries its elements' errors in proportion.", "The states at the Fermi level are averaged over about 0.1 eV.", "A label such as Ti1 counts that element's sites, in the structure's order.", "The formation energy is relative to ω-Ti (lower in r²SCAN than its usual form), fcc Pd (ferromagnetic in r²SCAN, unlike the real metal; the moments lower that metal by about 10 meV per Pd atom) and tetragonal In.", "Our list of phases has no other structure of this formula, so none was compared.", "r²SCAN can give a metal moments that are too large, or that the real one lacks, and can choose the wrong order."], "values": {"formation_energy_eV_per_atom": -0.37, "energy_above_hull_meV_per_atom": 29, "cohesive_energy_eV_per_atom": 3.91, "band_gap_eV": 0.0, "states_at_fermi_level_per_eV_per_atom": 0.33, "unenhanced_sommerfeld_coefficient_mJ_per_K2_per_mol_of_atoms": 0.77, "density_g_per_cm3": 7.76, "volume_Å3_per_atom": 19.03, "magnetic_order": "antiferromagnetic", "kind_of_order_is_decided_in_this_method": true, "net_moment_μB_per_formula_unit": 0.0, "dimensions_of_bonding": 3, "is_polar": false, "nearest_neighbours_Å": {"Ti–Pd": 2.67, "Pd–In": 2.79, "Ti–In": 2.94}, "neighbours": {"Ti1": "4 Pd (2 at 2.72 and 2 at 2.74 Å), 6 In (2 at 3.02 and 4 at 3.11 Å) and 2 Ti at 3.05 Å", "Ti2": "2 Pd at 2.67 Å (70° apart), 8 In at 2.94 to 3.16 Å and 2 Ti at 3.05 Å", "Pd": "6 Ti (2 at 2.67, 2 at 2.72 and 2 at 2.74 Å), 3 Pd (1 at 2.70 and 2 at 3.05 Å) and 2 In at 2.79 and 2.84 Å", "In1": "4 Ti at 2.94 Å and 6 In (2 at 2.97 and 4 at 3.05 Å)", "In2": "1 Pd at 2.84 Å, 6 Ti (2 at 3.02, 2 at 3.11 and 2 at 3.16 Å) and 5 In (3 at 3.05, 1 at 3.23 and 1 at 3.24 Å)", "In3": "1 Pd at 2.79 Å, 5 In at 2.97 to 3.32 Å and 6 Ti (2 at 3.00, 2 at 3.04 and 2 at 3.11 Å)"}, "lowest_mixture_of_other_formulas": [{"formula": "Ti3Pd2In3", "space_group": "P-62m", "share_of_atoms": 0.485, "formation_energy_eV_per_atom": -0.451, "structure_is_from": "OQMD"}, {"formula": "TiIn", "space_group": "P4/mmm", "share_of_atoms": 0.364, "formation_energy_eV_per_atom": -0.263, "structure_is_from": "the Materials Project"}, {"formula": "Pd2In3", "space_group": "P-3m1", "share_of_atoms": 0.151, "formation_energy_eV_per_atom": -0.556, "structure_is_from": "the Materials Project"}], "energy_above_that_mixture_meV_per_atom": 29}, "structure": {"cell": {"a": 7.429, "b": 3.054, "c": 9.258, "beta": 94.67}, "sites": [["Ti", "2m", 0.2781, 0, 0.5675], ["Ti", "2m", 0.3055, 0, 0.1383], ["Pd", "2n", 0.4218, 0.5, 0.3631], ["In", "1b", 0, 0.5, 0], ["In", "2n", 0.0388, 0.5, 0.3305], ["In", "2n", 0.3459, 0.5, 0.8594]], "relaxed_in": "r²SCAN", "before_relaxation": {"source": "a calculated one from the Alexandria database", "space_group": "P2/m", "cell": {"a": 7.5, "b": 3.051, "c": 9.293, "beta": 94.25}, "sites": [["Ti", "2m", 0.2787, 0, 0.5707], ["Ti", "2m", 0.3038, 0, 0.1384], ["Pd", "2n", 0.4205, 0.5, 0.364], ["In", "1b", 0, 0.5, 0], ["In", "2n", 0.0383, 0.5, 0.3317], ["In", "2n", 0.3483, 0.5, 0.8616]]}}, "run_times": {"relaxation_and_ground_state": ["The learned potential PET-MAD, first guess at the structure, which DFT may not use (11 atoms): 9 s on 4 vCPUs (AMD EPYC).", "r²SCAN single point, 2 runs (11 atoms): 17 s (216 k-points, light settings) and 19 s (48 k-points, spin-polarised) on 4 vCPUs (AMD EPYC).", "r²SCAN single point, 25 runs (spin-polarised): from 11 s (11 atoms, 240 k-points, light settings) to 45 s (22 atoms, 132 k-points, light settings) on 16 vCPUs (AMD EPYC), summing to 9.4 min.", "r²SCAN relaxation, 3 runs (11 atoms, 180 k-points, spin-polarised, 5 steps): 27 to 32 s each on 16 vCPUs (AMD EPYC), summing to 87 s.", "r²SCAN single point, 16 runs (22 atoms, 120 k-points, spin-polarised, light settings): 3.3 to 12 min each on 16 vCPUs (AMD EPYC), summing to 95 min.", "r²SCAN single point with band energies (11 atoms, 400 k-points, bands at 312 k-points, spin-polarised): 63 s on 16 vCPUs (AMD EPYC).", "Together these used 29 vCPU-hours."]}}